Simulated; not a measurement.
{"formula": "Ti4TaC4", "space_group": "I4/m", "property": "relaxed structure and formation energy", "method": {"name": "r²SCAN", "program": "dft", "known_error": "On alloys and other crystals with few anions or none in our tests, it missed measured formation enthalpies by 0.05 eV per atom and volumes by 1.5% on average. Its competing phases and elements may have used any of our builds. Put on one zero, their energies agreed within 0.13 meV per atom in nine of ten, but about one magnetic run in fifty ended in another state."}, "notes": ["A learned potential took the relaxation's first steps, and DFT finished it. No distortion of lower symmetry was looked for, except any that an order of spins or orbitals brings, so the crystal may be unstable against one.", "The values with spin–orbit coupling rest on a further run, with no atom moved. All the others leave it out.", "The hull is built from a list of measured and predicted phases of these elements, in the same method. Most of those were relaxed by a learned potential and then loosely by DFT, which in a few left the potential's cell as it was.", "In our tests the cohesive energies of 22 transition metals missed by 0.4 eV per atom on average, and a compound carries its elements' errors in proportion.", "The states at the Fermi level are averaged over about 0.1 eV.", "The formation energy is relative to ω-Ti (lower in r²SCAN than its usual form), bcc Ta and graphite.", "Our list of phases has no other structure of this formula, so none was compared."], "structure": {"cell": {"a": 6.916, "c": 4.305}, "sites": [["Ti", "8h", 0.1852, 0.3892, 0], ["Ta", "2a", 0, 0, 0], ["C", "8h", 0.0985, 0.7017, 0]], "relaxed_in": "r²SCAN", "before_relaxation": {"source": "a calculated one from the Alexandria database", "space_group": "I4/m", "cell": {"a": 6.936, "c": 4.315}, "sites": [["Ti", "8h", 0.1856, 0.3896, 0], ["Ta", "2a", 0, 0, 0], ["C", "8h", 0.0989, 0.7012, 0]]}}, "values": {"formation_energy_eV_per_atom": -0.895, "energy_above_hull_meV_per_atom": 55, "cohesive_energy_eV_per_atom": 7.25, "band_gap_eV": 0.0, "states_at_fermi_level_per_eV_per_atom": 0.43, "unenhanced_sommerfeld_coefficient_mJ_per_K2_per_mol_of_atoms": 1.0, "density_g_per_cm3": 6.78, "volume_Å3_per_atom": 11.44, "magnetic_order": "none", "formation_energy_with_spin_orbit_eV_per_atom": -0.895, "band_gap_with_spin_orbit_eV": 0.0, "states_at_fermi_level_with_spin_orbit_per_eV_per_atom": 0.43, "dimensions_of_bonding": 3, "is_polar": false, "nearest_neighbours_Å": {"Ti–C": 2.06, "Ta–C": 2.17}, "neighbours": {"Ti": "5 C (1 at 2.06, 3 at 2.16 and 1 at 2.24 Å), 3 Ta (1 at 2.98 and 2 at 3.16 Å) and 9 Ti at 2.99 to 3.26 Å", "Ta": "4 C at 2.17 Å and 12 Ti (4 at 2.98 and 8 at 3.16 Å)", "C": "5 Ti (1 at 2.06, 3 at 2.16 and 1 at 2.24 Å) and 1 Ta at 2.17 Å"}, "lowest_mixture_of_other_formulas": [{"formula": "Ti6C5", "space_group": "C2/m", "share_of_atoms": 0.679, "formation_energy_eV_per_atom": -0.984, "structure_is_from": "Alexandria"}, {"formula": "TiTa2C2", "space_group": "R-3m", "share_of_atoms": 0.185, "formation_energy_eV_per_atom": -0.853, "structure_is_from": "our own calculations"}, {"formula": "Ti3Ta3C5", "space_group": "Cm", "share_of_atoms": 0.136, "formation_energy_eV_per_atom": -0.912, "structure_is_from": "our own calculations"}], "energy_above_that_mixture_meV_per_atom": 55}, "notes_on_the_results": {"notes": ["Through its 5 C, Ti shares edges with 7 Ti and 1 Ta, and corners with 6 Ti (Ti–C–Ti 96 to 177°) and 3 Ta. Through its 4 C, Ta shares edges with 4 Ti, and corners with 12 Ti.", "No lower state came from starting with parallel spins."]}, "run_times": {"relaxation_and_ground_state": ["The learned potential PET-MAD, first guess at the structure, which DFT may not use (9 atoms): 12 s on 4 vCPUs (Intel Xeon).", "r²SCAN single point, 5 runs (9 atoms): from 3 s (320 k-points, light settings) to 34 s (864 k-points) on 4 vCPUs, summing to 62 s.", "r²SCAN relaxation (9 atoms, 360 k-points, 6 steps): 19 s on 4 vCPUs (Intel Xeon Platinum 8259CL).", "r²SCAN single point with band energies (9 atoms, 500 k-points, bands at 282 k-points): 14 s on 16 vCPUs (Intel Xeon).", "r²SCAN single point with density of states (9 atoms, 7×7×7 k-mesh, 14×14×14 k-mesh for the density of states): 11 s on 4 vCPUs (Intel Xeon 6975P-C).", "r²SCAN+SOC single point with density of states (9 atoms, 7×7×7 k-mesh, 14×14×14 k-mesh for the density of states): 14 s on 16 vCPUs (AMD EPYC).", "Together these used 14 vCPU-minutes."]}}